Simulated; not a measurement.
{"formula": "Dy(SeO3)Cl", "space_group": "Pnma", "property": "lattice thermal conductivity", "of": {"temperature_K": 300}, "method": {"name": "the phonons' Boltzmann equation with three-phonon, four-phonon and isotope scattering, and wave-like tunnelling between branches, on forces from r²SCAN", "program": "Our DFT code, phono3py 4.13 and FourPhonon 1.3, with our own scripts for the force constants", "known_error": "In our test of r²SCAN near 300 K on 44 crystals that are bonded in three dimensions, it lay typically 13% above single crystals' measured values and 50% above polycrystals', and one in ten was off by a factor of 2."}, "notes": ["The crystal is taken as perfectly ordered, and any mixing of its elements on one kind of site, as in a solid solution, would usually lower the conductivity, and greatly if their masses differ widely.", "The conductivity is a mean over directions, for the perfect lattice as it is at 0 K, whether or not that survives to this temperature.", "The force constants were fitted to the forces in 58 randomly displaced supercells, with Born charges found by perturbation theory in our DFT code with r²SCAN.", "The strongest bonds set the cubic forces' share, which says little of a loosely held atom.", "The carriers' medians are weighted by the heat that each mode carries, and that of the free path needn't be the product of the other two. These medians follow whichever modes still carry the heat, so more scattering can raise them.", "The carriers' speed along a direction is only its part that way, and the figures that name no direction are of the mean.", "Branches are counted from the lowest at each wavevector.", "The phonons' mesh has 245 wavevectors, and a listed mode's share of the heat is that of all its equivalent wavevectors together. The modes nearest Γ also stand for the longer waves that the mesh misses, so their shares, and those of the lowest frequencies, depend on the mesh. The four-phonon rates are sampled at random, so the lifetime and share of a mode that is scattered mostly that way can be far off.", "Tunnelling between branches is in the conductivity, and is left out of the shares of the heat and of the medians.", "The 4f levels of Dy, which scatter phonons and hold heat in a real crystal, are left out.", "An element's sites are numbered in the order in which the structure lists them.", "Wavevectors q are in the reciprocal axes of the conventional cell.", "Our tests of these vibrations against measurement had no crystal with a partly filled 4f shell in the core.", "The remaining notes are on the crystal's structure and ground state.", "Dy is calculated as trivalent, with its 4f electrons held in the core, so their moment and levels are left out. Its PAW file is pslibrary's, regenerated with an added f projector that was set by agreement with VASP.", "The gap in r²SCAN is usually too narrow, but the 4f levels that are left out, above all Pr's and Tb's, can really lie inside a wide gap, and make the real one narrower still."], "structure": {"cell": {"a": 7.286, "b": 6.938, "c": 8.79}, "sites": [["Dy", "4c", 0.1035, 0.25, 0.0385], ["Se", "4c", 0.2113, 0.25, 0.6323], ["Cl", "4c", 0.436, 0.25, 0.1846], ["O", "4c", 0.2504, 0.25, 0.8198], ["O", "8d", 0.1407, 0.573, 0.0691]], "relaxed_in": "r²SCAN", "starting_structure": "a calculated one from the Materials Project"}, "values": {"conductivity_W_per_m_K": 2.2, "conductivity_by_axis_W_per_m_K": {"a": 1.1, "b": 3.5, "c": 1.9}, "isotopically_pure_conductivity_W_per_m_K": 2.2, "conductivity_in_100_nm_grains_W_per_m_K": 1.7, "conductivity_by_axis_within_one_100_nm_grain_W_per_m_K": {"a": 0.89, "b": 2.8, "c": 1.5}, "frequency_below_which_heat_is_carried_in_100_nm_grains_cm-1": {"50%": 47, "90%": 172}, "percent_of_heat_by_the_lowest_three_branches_in_100_nm_grains": 57, "lattice_thermal_diffusivity_mm2_per_s": 1.2, "isochoric_heat_capacity_MJ_per_m3_K": 1.81, "heat_carriers": {"median_free_path_nm": 20, "median_speed_km_per_s": 2.2, "median_lifetime_ps": 6.7, "percent_of_heat_capacity_that_carries_half_the_heat": 1.2}, "heat_carriers_along_the_best_direction": {"median_speed_km_per_s": 2.2, "median_lifetime_ps": 6.1, "percent_of_heat_capacity_that_carries_half_the_heat": 0.7}, "heat_carriers_along_the_worst_direction": {"median_speed_km_per_s": 1.5, "median_lifetime_ps": 9.6, "percent_of_heat_capacity_that_carries_half_the_heat": 0.34}, "frequency_below_which_heat_is_carried_cm-1": {"50%": 44, "90%": 145}, "percent_of_heat_by_frequency_cm-1": {"0 to 50": 67, "50 to 100": 17, "100 to 150": 7, "150 to 200": 3, "200 to 250": 1, "250 to 300": 1, "over 300": 4}, "percent_of_heat_by_branch": {"1": 19, "2": 25, "3": 21, "4": 8, "5": 1, "6": 1, "7 to 72": 24}, "modes_that_carry_the_most_heat": [{"branch": 3, "at": "q = (1/7, 1/7, 0)", "equivalent_wavevectors": 4, "frequency_cm-1": 41, "speed_km_per_s": 5.4, "lifetime_ps": 9.7, "percent_of_heat": 3.3}, {"branch": 2, "at": "q = (0, 1/7, 0)", "equivalent_wavevectors": 2, "frequency_cm-1": 14, "speed_km_per_s": 2.0, "lifetime_ps": 110, "percent_of_heat": 3.2}, {"branch": 3, "at": "q = (0, 1/7, 0)", "equivalent_wavevectors": 2, "frequency_cm-1": 40, "speed_km_per_s": 5.5, "lifetime_ps": 11, "percent_of_heat": 2.3}, {"branch": 2, "at": "q = (2/7, 1/7, 1/5)", "equivalent_wavevectors": 8, "frequency_cm-1": 42, "speed_km_per_s": 4.2, "lifetime_ps": 7.2, "percent_of_heat": 2.3}, {"branch": 2, "at": "q = (1/7, 0, 1/5)", "equivalent_wavevectors": 4, "frequency_cm-1": 19, "speed_km_per_s": 2.3, "lifetime_ps": 33, "percent_of_heat": 2.1}, {"branch": 2, "at": "q = (1/7, 1/7, 1/5)", "equivalent_wavevectors": 8, "frequency_cm-1": 39, "speed_km_per_s": 3.3, "lifetime_ps": 8.8, "percent_of_heat": 2.0}, {"branch": 3, "at": "q = (2/7, 1/7, 2/5)", "equivalent_wavevectors": 8, "frequency_cm-1": 47, "speed_km_per_s": 4.0, "lifetime_ps": 7.1, "percent_of_heat": 2.0}, {"branch": 1, "at": "q = (1/7, 1/7, 1/5)", "equivalent_wavevectors": 8, "frequency_cm-1": 21, "speed_km_per_s": 2.0, "lifetime_ps": 22, "percent_of_heat": 2.0}], "heat_capacity_weighted_anharmonic_linewidth_percent_of_frequency": 2.9, "cubic_forces_at_classical_thermal_displacements_percent_of_harmonic": 16, "four_phonon_percent_of_heat_carrying_phonons_scattering": 22, "tunnelling_percent_of_conductivity": 11}, "ground_state": {"method": "r²SCAN", "program": "our DFT code", "energy_above_hull_meV_per_atom": 0, "magnetic_order_without_4f_moments": "none"}, "notes_on_the_results": {"notes": ["The conductivity would be 30% higher without four-phonon scattering, and unchanged in the relaxation-time approximation.", "Our own correction for the longest sound waves, which phono3py's mesh samples poorly, gives 12% of the conductivity.", "The grains' walls are taken to scatter every phonon. The conductivity in grains includes 0.25 W/(m K) of tunnelling, which was calculated again with the walls' scattering added to the modes' widths. The values by axis within one grain include tunnelling.", "Tunnelling isn't calculated again for the mean values without four-phonon scattering and with one isotope of each element, but is held at 0.24 W/(m K).", "By the fitted force constants, the lowest optical mode at Γ is 41 cm⁻¹, moving the atoms mostly along b, with 46% of its kinetic energy on Dy, 36% on Se and 13% on O (12% on O2); and the lowest mode of the waves that double the cell, at q = (1/2, 0, 0), is 27 cm⁻¹, moving the atoms mostly along b, with 50% of its kinetic energy on Dy, 25% on Se, 14% on O (11% on O2) and 11% on Cl. Under 40 cm⁻¹ the fit can be off by tens of cm⁻¹, and can hide a weak instability. A mode can be low because its atoms are heavy, so these shares needn't show which atom is held most loosely.", "A separate calculation of its harmonic spectrum, by frozen waves, found no imaginary mode at its own wavevectors."]}, "run_times": {"this_property": ["Drawing of randomly displaced supercells: 2 s on 4 vCPUs (AMD EPYC).", "Our DFT code, r²SCAN single point, 62 runs: from 9 s (72 atoms, 4 k-points) to 40 s (120 atoms, 6 k-points) on 16 vCPUs (AMD EPYC), summing to 20 min.", "Our DFT code, r²SCAN DFPT permittivity and Born charges with their ground state (24 atoms, 24 k-points, 96-point k-mesh for the field's response in a reduced basis): 3.2 min on 16 vCPUs (AMD EPYC).", "phono3py and FourPhonon, phonon Boltzmann transport with three-phonon scattering and randomly sampled four-phonon processes, after a fit of force constants to given forces (24 atoms, 245 three-phonon q-points): 5.2 min on 16 vCPUs (AMD EPYC).", "Together these used 7.6 vCPU-hours."]}}